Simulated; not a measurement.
{"formula": "TiSnO4", "space_group": "Cm", "property": "point defect", "of": {"defect": "interstitial H"}, "method": {"name": "r²SCAN supercell at one k-point, searched from several starting structures in PBEsol, corrected for its size, and set against HSE06's band edges", "program": "VASP 6.6.1, with our DFT code for the band edges and the permittivity, and pydefect 0.10.1 for the correction"}, "notes": ["Charges from +1 to −1 were calculated, in a supercell of 90 atoms whose images lie 9.9 Å apart. There, at one mean-value k-point, away from Γ, VASP relaxed ten defect structures with PBEsol, and then, with r²SCAN, the best at each charge that the defect held. A relaxation stops, often at its first step in the second functional, once it is predicted to gain under 4 meV more in the first or 8 meV in the second, and that gain is counted. One that runs out of steps may have up to 50 meV left. The size correction (after Kumagai and Oba) uses a static permittivity of 19 to 59 by axis.", "Only its likeliest places were calculated, so a lower one may have been missed. Only the nearest neighbours are listed, so longer bonds may be left out. In such a compound of Ti, HSE06's gap may be too wide as well as too narrow, and the levels' depths err with it. The edges' error also passes into the formation energies of charged states, and of those with a shallow or localised carrier.", "The remaining notes are on the crystal's structure and ground state.", "The gap in r²SCAN is typically 20 to 30% too narrow, by our tests."], "values": {"host_band_gap_eV": 3.67, "stable_charges": [1, 0], "further_charges_may_be_stable": true, "transition_levels": [{"charges": "+1/0", "above_valence_band_eV": 3.17, "below_conduction_band_eV": 0.5, "kind": "electron localised at the defect"}], "formation_energy_with_fermi_level_at_valence_band_top_eV": {"+1": -2.07, "0": 1.1}, "formation_energy_with_fermi_level_in_mid_gap_eV": -0.23, "growth_for_these_energies": {"favours_the_defect": "most", "chemical_potentials_from_elements_at_0_K_eV": {"H": -0.71}, "in_equilibrium_with": ["H₂ gas at 1000 K and 1 bar"]}, "unpaired_electrons": {"+1": 0, "0": 1}, "capture_of_a_carrier": {"charge_before": 0, "captures": "hole", "zero_phonon_line_eV": 3.17, "relaxation_energy_eV": 0.77, "mean_phonon_energy_meV": 78, "huang_rhys_factor": 9.8, "classical_barrier_to_nonradiative_capture_eV": 1.88, "emission_peak_if_radiative_eV": 2.41, "emission_width_at_300_K_eV": 0.61}}, "structure": {"cell": {"a": 9.078, "b": 6.603, "c": 7.346, "beta": 112.33}, "sites": [["Ti", "2a", 0, 0, 0], ["Ti", "2a", 0.02, 0, 0.5073], ["Ti", "2a", 0.3414, 0, 0.8175], ["Sn", "2a", 0.343, 0, 0.317], ["Sn", "2a", 0.6761, 0, 0.1499], ["Sn", "2a", 0.6811, 0, 0.6532], ["O", "2a", 0.1153, 0, 0.7772], ["O", "2a", 0.2446, 0, 0.5303], ["O", "2a", 0.4383, 0, 0.1052], ["O", "2a", 0.5667, 0, 0.8463], ["O", "2a", 0.7909, 0, 0.4534], ["O", "2a", 0.9136, 0, 0.1893], ["O", "4b", 0.0144, 0.297, 0.4802], ["O", "4b", 0.1692, 0.1922, 0.1442], ["O", "4b", 0.351, 0.3019, 0.829]], "relaxed_in": "r²SCAN", "starting_structure": "a calculated one from the Materials Project"}, "ground_state": {"method": "r²SCAN", "program": "our DFT code", "energy_above_hull_meV_per_atom": 34, "magnetic_order": "none"}, "notes_on_the_results": {"notes": ["Aligned by the mean electrostatic potential, HSE06's valence-band top lies 0.76 eV below r²SCAN's, and its conduction-band bottom 0.50 eV above r²SCAN's, whose gap is 2.41 eV with the supercell's settings. These values leave out spin–orbit coupling, which hardly changes the ground state's gap. Unless it is said below, a deep level stays put while those edges move, so its depth changes by that edge's shift.", "At the level (+1/0) the electron is localised on a single Ti (one with 6 O neighbours). Its energy is taken from the orbital that it fills, in the distorted cell with that orbital empty, since r²SCAN would spread it out, and moves with the conduction-band bottom from r²SCAN to HSE06. It isn't known whether the defect can turn negative, since no starting structure put a second electron into the first one's distortion.", "At a charge of +1, it has 1 O at 0.98 Å. At a charge of 0 the defect has the localised electron. 81% of its orbital is on one Ti. The Ti's 6 bonds to O, of 1.91 to 2.13 Å, lengthen by between 0.00 and 0.13 Å.", "At a charge of 0 the defect can capture a hole from the valence-band top, which frees 3.17 eV. The atoms then move, by 1.4 amu^½ Å in mass-weighted distance, and give 0.77 eV to phonons, so the emission peaks at 2.41 eV. Of that relaxation, 0.30 eV is the correction for the cell's size, mostly for the ions' polarisation beyond it. The motion and its forces are only those within the cell. By the forces that set off that motion, the phonons' mean energy is 78 meV, and so the Huang–Rhys factor is 9.8. That makes the band 0.58 eV wide at half its height in the cold, and 0.61 eV at 300 K. The two states' parabolas cross 1.9 eV up, which is the classical barrier to capture without light. Any error in HSE06's gap passes into these energies. Stiff modes rule the phonons' mean energy, so the Huang–Rhys factor is a lower bound. The hole is taken from its band's edge, though by this method it first traps itself in this crystal, by 0.37 eV, which would lower the zero-phonon line by as much. In our tests in GaN, this method's emission peaks were 0.15 to 0.9 eV too low.", "By this method an electron also traps itself in the perfect crystal, by 0.29 eV, so no more than the rest of its depth binds it to the defect.", "H₂ is taken as no richer than at 1000 K and 1 bar, and all else is at 0 K. Steam and hydrogen's other gaseous compounds are counted only as solids at 0 K, so in a crystal that hydrogen reduces easily the true formation energy is higher. With the Fermi level less than 2.07 eV above the valence-band top its energy is below zero, so it would form until it had pushed the Fermi level back.", "The remaining notes are on the crystal's structure and ground state.", "Another structure of this formula, one from the Materials Project in space group Cmmm, lies 9 meV per atom below the crystal."], "on_the_method": {"known_error": "This sort of defect wasn't checked systematically, but donors' levels deeper than 0.1 eV were 0.4 eV from measured ones on average, and anion vacancies' 0.6 eV; formation energies were 0.5 eV off for Schottky and Frenkel pairs, nearly all in halides, and a like calculation of neutral oxygen vacancies was 0.8 eV off."}}, "run_times": {"this_property": ["Our DFT code, r²SCAN single point (18 atoms, 48 k-points): 13 s on 4 vCPUs (AMD EPYC).", "Our DFT code, HSE06 single point (18 atoms, 48 k-points): 56 s on 16 vCPUs (AMD EPYC).", "Our DFT code, r²SCAN single point with band energies (18 atoms, 100 k-points, bands at 4 k-points): 22 s on 4 vCPUs (AMD EPYC).", "Our DFT code, r²SCAN DFPT Γ-point phonons, permittivity and Born charges with their ground state (18 atoms, 75 k-points, further k-points of its own for the field's response): 65 s on 16 vCPUs (AMD EPYC).", "pydefect, finite-size charge corrections, 18 runs: 2 to 4 s each on 4 vCPUs (AMD EPYC), summing to 45 s.", "Its runs, timed or not, include those on the perfect crystal, and any on an element, but not those behind its hull of competing phases."]}}